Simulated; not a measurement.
{"material": "amorphous Si₇₈Al₂₂ oxynitride with 62% N", "family": "silicate glasses and oxynitrides", "design": {"base": "Si", "second": "Al", "second_percent": 22, "third": null, "third_percent": 0, "fourth": null, "fourth_percent": 0, "nitrogen": 62}, "nominal_atomic_percent": {"Al": 9.01, "N": 36.62, "O": 22.44, "Si": 31.93}, "method": "The learned potential PET-MAD-S 1.6 cooled 6 melts of about 100 atoms (starting temperature 3800 to 4400 K) at 84 to 96 K/ps, with its pressure corrected to DFT's, to 45% of their starting temperature, and then to 300 K in a few ps. r²SCAN+rVV10 then relaxed each glass's atoms and volume at 0 K. Springs kept the hot anions from pairing. So fast a quench leaves more disorder than a real glass has, and the composition may really crystallise or unmix. VASP then calculated the cells in r²SCAN+rVV10 at one k-point, without spin. A cell counts as relaxed if no force is over 0.15 eV/Å. A learned potential proposes how the ions follow a strain or a field, and directions in which it slides are pinned. That can leave one cell's modulus a fifth too high. The moduli are Voigt's averages, an upper bound. Neighbours are counted within 1.32 times the cation's usual distance to its three nearest anions, and their means are over the cations. The mean bond length averages each kind of bond's median. The formation energy is from the elements' crystals and molecules, whose runs had their own cutoff and k-meshes, with no correction. The electrons' responses are plain r²SCAN's. The spectrum is of independent electrons on a finer mesh, with the empty bands raised by HSE06's shift. Tauc's line is fitted where α is 30,000 to 200,000 per cm, and no gap is given where it ends well below the cells' lowest transitions. The index is at 633 nm, from ε∞ in a finite field, with that spectrum's dispersion.", "check_against_measurements": {"summary": "Against measurements on dense films and bulk glasses of oxides and oxynitrides, this method's mean error, and its root-mean-square error in a change, were: density 1% low and 5% (45 cases); Young's modulus 18% low and 21% (29 cases); index 1% high and 3% (34 cases); dielectric constant κ 3% low and 37% (76 cases); Tauc gap 13% low and 23% (31 cases, and 1 with no value). Over amorphous materials of all sorts, they were 1% high and 2% for 50 bond lengths, and 1% high and 13% for 53 coordination numbers. No formation energy or thermal conductivity was compared.", "properties": {"density": {"bar": "met", "least_change_taken_as_resolved": "12%"}, "Young's modulus": {"bar": "missed, with an error in a change of 21% (23% among films), against a bar of 11% and 64% for predicting no change", "least_change_taken_as_resolved": "26%"}, "refractive index": {"bar": "missed, with an error in a change of 4.1% among films, against a bar of 3.5% and 19% for predicting no change", "least_change_taken_as_resolved": "7%"}, "dielectric constant κ": {"bar": "missed, with an error in a change of 37% (45% among films), against a bar of 15% and 90% for predicting no change", "least_change_taken_as_resolved": "45%"}, "Tauc gap": {"bar": "missed, with an error in a change of 23%, against a bar of 9% and 39% for predicting no change", "least_change_taken_as_resolved": "26%"}, "mean bond length": {"bar": "missed, with an error in a change of 2.7% among films, against a bar of 2% and 22% for predicting no change", "least_change_taken_as_resolved": "4%"}, "mean coordination number": {"bar": "missed, with an error in a change of 13% (15% among films), against a bar of 10% and 69% for predicting no change", "least_change_taken_as_resolved": "17%"}}}, "density_g_per_cm3": {"mean": 2.919, "standard_error": 0.051, "cells": 6}, "youngs_modulus_gpa": {"mean": 184.942, "standard_error": 9.318, "cells": 6}, "refractive_index": {"mean": 1.876, "standard_error": 0.017, "cells": 4}, "static_dielectric_constant": {"mean": 8.019, "standard_error": 0.473, "cells": 4}, "tauc_gap_ev": {"mean": 4.967, "standard_error": 0.125, "cells": 4}, "mean_coordination": {"mean": 4.045, "standard_error": 0.016, "cells": 6}, "mean_bond_length_angstrom": {"mean": 1.742, "standard_error": 0.001, "cells": 6}, "formation_energy_ev_per_atom": {"mean": -1.74, "standard_error": 0.011, "cells": 6}, "reuss_lower_bound_on_youngs_modulus_gpa": 171.969, "neighbours": {"Al": {"N": {"number": 2.796, "median_distance_angstrom": 1.887}, "O": {"number": 1.37, "median_distance_angstrom": 1.819}}, "N": {"Al": {"number": 0.686, "median_distance_angstrom": 1.887}, "Si": {"number": 2.441, "median_distance_angstrom": 1.731}}, "O": {"Al": {"number": 0.548, "median_distance_angstrom": 1.819}, "Si": {"number": 1.726, "median_distance_angstrom": 1.649}}, "Si": {"N": {"number": 2.797, "median_distance_angstrom": 1.731}, "O": {"number": 1.214, "median_distance_angstrom": 1.649}}}, "spectrum": {"note": "Near and below the gap it includes the defect states that so fast a quench leaves.", "photon_energy_ev": [4.0, 4.5, 5.0, 5.5, 6.0, 6.5, 7.0, 7.5, 8.0], "epsilon_2": [0.002, 0.016, 0.07, 0.179, 0.342, 0.737, 1.127, 1.628, 2.159]}, "notes_on_the_results": {"remarks": ["HSE06's highest filled and lowest empty levels at Γ, which may be a defect's, lie 4.67, 4.40, 4.54, 4.06 eV apart in the cells. It puts the six levels on each side of the gap 0.93 eV further apart, on average, than r²SCAN does.", "Tauc's line is fitted to the cells' mean r²SCAN spectrum of independent electrons, raised by that much, where α is 30,000 to 200,000 cm⁻¹. α first reaches 10,000 cm⁻¹ at 5.10 eV and 100,000 cm⁻¹ at 6.40 eV.", "The cells' own indices are 1.911, 1.844, 1.898, 1.849, and those cells' mean density is 2.948 g/cm³."]}, "run_times": ["melt and quench on the learned potential PET-MAD-S 1.6 (with VASP's single points, to correct its pressure), 6 runs (98 to 103 atoms): 5,755 to 8,914 s each on 4 vCPUs (AMD EPYC).", "r²SCAN+rVV10 relaxation in VASP, 6 runs (98 to 103 atoms): 141 to 464 s each on 16 vCPUs (AMD EPYC, Intel Xeon).", "r²SCAN response to a field in VASP, 4 runs (100 to 103 atoms): 812 to 1,146 s each on 16 vCPUs (AMD EPYC).", "r²SCAN+rVV10 force constants in VASP, 4 runs (100 to 103 atoms): 398 to 527 s each on 16 vCPUs (AMD EPYC, Intel Xeon).", "r²SCAN+rVV10 elastic constants in VASP, 6 runs (98 to 103 atoms): 512 to 840 s each on 16 vCPUs (AMD EPYC, Intel Xeon).", "HSE06 levels in VASP, 4 runs (100 to 103 atoms): 141 to 181 s each on 16 vCPUs (AMD EPYC).", "r²SCAN optical spectrum in VASP, 4 runs (100 to 103 atoms): 244 to 407 s each on 16 vCPUs (AMD EPYC, Intel Xeon)."]}